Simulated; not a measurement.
{"formula": "SrPtGeO5", "space_group": "C2/c", "property": "effective masses", "method": {"name": "r²SCAN without spin–orbit coupling or phonons, as the bare bands' conductivity masses, averaged over each edge's carriers at 300 K", "program": "The DFT code and BoltzTraP2 26.3.1"}, "notes": ["A carrier's mass is the harmonic mean over directions.", "The distance to the next band is the least at one k-point, among the states within 0.1 eV of the edge.", "Spin–orbit coupling on its heavy atoms can change the masses markedly.", "Coordinates of k are in the reciprocal axes of the conventional cell."], "caution": "Some of these results are doubtful; see the notes after them.", "values": {"electron_mass_mₑ": 0.87, "electron_masses_by_direction_mₑ": {"at 11° from the normal to the bc plane": 0.59, "along b": 0.71, "at 11° from c": 3.0}, "electron_density_of_states_mass_mₑ": 1.0, "effective_density_of_conduction_states_at_300_K_per_cm3": 2.7e+19, "conduction_bottom_at": "zone-boundary point k = (0, 1, 0)", "distance_to_the_next_conduction_band_eV": 0.53, "hole_mass_mₑ": 1.8, "hole_masses_by_direction_mₑ": {"along c": 0.68, "along b": 8.4, "normal to the bc plane": 14}, "hole_density_of_states_mass_mₑ": 6.3, "effective_density_of_valence_states_at_300_K_per_cm3": 3.9e+20, "valence_top_at": "near k = (0.01, 0.49, 0)", "distance_to_the_next_valence_band_eV": 1.21}, "structure": {"cell": {"a": 6.787, "b": 9.234, "c": 7.28, "beta": 115.48}, "sites": [["Sr", "4e", 0, 0.3403, 0.25], ["Pt", "4a", 0, 0, 0], ["Ge", "4e", 0, 0.6944, 0.25], ["O", "4e", 0, 0.085, 0.25], ["O", "8f", 0.1033, 0.2029, 0.6077], ["O", "8f", 0.1911, 0.4263, 0.9293]], "relaxed_in": "r²SCAN", "starting_structure": "a calculated one from the Alexandria database"}, "ground_state": {"method": "r²SCAN", "program": "dft", "energy_above_hull_meV_per_atom": 34, "magnetic_order": "none"}, "notes_on_the_results": {"notes": ["The gap of these bands, 0.51 eV, is well under HSE06's with spin–orbit coupling, 1.91, so their edges may be other states than the real ones, or have other shapes.", "The remaining notes are on the crystal's structure and ground state.", "In our tests on compounds of Rh, Ir, Pd, Pt or Au with oxygen or a halogen, so narrow a gap in r²SCAN was typically 45 to 65% narrower than HSE06's, which may itself be too wide."], "on_the_method": {"known_error": "These bands' gap is far from HSE06's, which our tests don't cover, and a light band's mass can then be off by a factor of two or more."}}, "run_times": {"this_property": ["r²SCAN single point with band energies, 5 runs (16 atoms, 120 k-points): from 17 s (bands at 320 k-points) to 25 s (bands at 293 k-points) on 16 vCPUs (AMD EPYC), summing to 1.8 min.", "r²SCAN single point with band energies (16 atoms, 120 k-points, bands at 1 k-point): 17 s on 4 vCPUs (AMD EPYC).", "BoltzTraP2, band interpolation and Boltzmann transport (16 atoms, 3 bands, 607 irreducible k-points): 8 s on 4 vCPUs (AMD EPYC).", "Together these used 30 vCPU-minutes."]}}